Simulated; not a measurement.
{"formula": "CeNi2Sb2", "space_group": "P4/nmm", "property": "vacancy", "of": {"defect": "Sb vacancy", "site": ["Sb", "2b", 0.75, 0.25, 0.5], "charge": 0}, "method": {"name": "r²SCAN supercell, relaxed in a fixed cell", "program": "dft", "known_error": "In 25 pure metals the vacancy's energy was 0.3 eV from the measured one on average and up to 1.1 eV off; no alloy or metallic compound was checked, and of magnetic compounds only two oxides, whose O vacancies were 0.3 and 0.9 eV too high."}, "notes": ["It is in an antiferromagnetic supercell of 60 atoms that repeats every 10.0 Å.", "Without a U, a semilocal functional misjudges the 4f shell of Ce. So a vacancy that changes the number of 4f electrons may be 1 eV or more off, and in an oxide one that adds to them is probably too cheap.", "In the compound the chemical potential of Sb is at most its element's, and wherever it is lower, the vacancy costs less by as much.", "An element's sites are numbered in the order in which the structure lists them.", "The values leave out spin–orbit coupling.", "The remaining notes are on the crystal's structure and ground state.", "r²SCAN leaves the 4f electron of trivalent Ce at the Fermi level, which can make an insulator a metal. A partly filled 4f shell has several states in r²SCAN, and a calculation can end in one that is up to 0.1 eV per atom above the lowest.", "r²SCAN can give a metal moments that are too large, or that the real one lacks, and can choose the wrong order."], "caution": "The crystal's structure or ground state is in some doubt; see the notes after the results.", "values": {"formation_energy_with_its_atom_put_in_its_element_eV": 1.47, "the_same_with_no_atom_moved_eV": 1.89, "element_as": "rhombohedral Sb (space group R-3m)", "change_of_net_moment_muB": 0.2}, "structure": {"origin_choice": 2, "cell": {"a": 4.48, "c": 9.905}, "sites": [["Ce", "2c", 0.25, 0.25, 0.2387], ["Ni", "2a", 0.75, 0.25, 0], ["Ni", "2c", 0.25, 0.25, 0.6206], ["Sb", "2b", 0.75, 0.25, 0.5], ["Sb", "2c", 0.25, 0.25, 0.8733]], "relaxed_in": "r²SCAN", "starting_structure": "a calculated one from the Materials Project"}, "ground_state": {"method": "r²SCAN", "program": "dft", "energy_above_hull_meV_per_atom": 0, "magnetic_order": "antiferromagnetic", "kind_of_order_is_decided_in_this_method": false}, "notes_on_the_results": {"notes": ["Of the sites that DFT relaxed, the cheapest is Sb1.", "Relaxing moves the nearest atoms: 4 Ni by 0.17 Å outwards on average.", "A learned potential (PET-OMat) gave DFT its first guess. It finds the crystal itself ready to distort, which may be its own error, so it didn't look for other minima, and one may be lower. A further site was relaxed only with that potential, which puts Sb2 higher, though it can misrank them.", "The remaining notes are on the crystal's structure and ground state.", "The magnetic order is undecided, since the lowest states are too close to rank with confidence.", "In its magnetic order, a distortion strains the crystal by up to 0.5% and shifts atoms by up to 0.02 Å, which is averaged out in the structure that is given."]}, "run_times": {"this_property": ["The learned potential PET-OMat, relaxations of a supercell with a vacancy (59 atoms, 2 defect positions): 52 s on 16 vCPUs (AMD EPYC).", "r²SCAN relaxation in a fixed cell, 2 runs (18 k-points, spin-polarised): 8.2 min (60 atoms, 4 steps) and 23 min (59 atoms, 9 steps) on 16 vCPUs (Intel Xeon).", "r²SCAN single point, 3 runs (spin-polarised): from 23 s (20 atoms, 54 k-points) to 6.5 min (59 atoms, 18 k-points) on 16 vCPUs (AMD EPYC), summing to 9.7 min.", "r²SCAN single point, 2 runs (144 k-points, spin-polarised): 8.6 min (60 atoms) and 23 min (59 atoms) on 32 vCPUs.", "Together these used 28 vCPU-hours.", "Its runs, timed or not, include those on the perfect crystal, but not any shared ones behind its element's energy."]}}